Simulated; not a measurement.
{"formula": "CaLaAl", "space_group": "C2/m", "property": "plasma frequency and Fermi velocity", "method": {"name": "r²SCAN", "program": "The DFT code and BoltzTraP2 26.3.1", "known_error": "In our tests on 28 metals, its plasma frequencies missed the measured ones by 13% in the median and were mostly too high, most of all in the magnets Fe and FeSn, at 1.7 and 2.6 times the measured."}, "notes": ["BoltzTraP2 interpolated the bands from 6734 irreducible k-points. The sums over the Fermi surface are at 300 K, without spin–orbit coupling, averaged over magnetic domains. The plasma frequency is Drude's, unscreened. All electrons are taken to have one mean free path λ, which isn't calculated. Correlations that make electrons heavier are left out.", "These are the figures of the magnetic order that is given, and can change much with that order."], "caution": "The crystal's structure or ground state is in some doubt; see the notes after the results.", "values": {"plasma_frequency_eV": 1.32, "rms_fermi_velocity_1e5_m_per_s": 2.19, "resistivity_times_mean_free_path_1e-16_ohm_m2": 66.8, "lowest_plasma_frequency_eV": 1.17, "highest_plasma_frequency_eV": 1.57, "resistivity_times_mean_free_path_along_best_axis_1e-16_ohm_m2": 51.0, "resistivity_times_mean_free_path_along_worst_axis_1e-16_ohm_m2": 80.2}, "structure": {"cell": {"a": 11.355, "b": 5.308, "c": 6.89, "beta": 116.74}, "sites": [["Ca", "4i", 0.1912, 0, 0.1264], ["La", "4i", 0.4432, 0, 0.6863], ["Al", "4i", 0.1317, 0, 0.6128]], "relaxed_in": "r²SCAN", "starting_structure": "a calculated one from the Alexandria database"}, "ground_state": {"method": "r²SCAN", "program": "dft", "energy_above_hull_meV_per_atom": 69, "magnetic_order": "antiferromagnetic"}, "notes_on_the_results": {"notes": ["The plasma frequency is 1.57 eV at 2° from the normal to the bc plane, 1.18 along b and 1.17 at 2° from c, with a root mean square of 1.32. On their own k-mesh, these sums have 0.43 states per eV and atom at the Fermi level.", "The resistivity times λ is 51.0 × 10⁻¹⁶ Ω m² normal to the bc plane, 78.1 along c and 80.2 along b, with a harmonic mean of 66.8.", "The remaining notes are on the crystal's structure and ground state.", "The crystal lies 69 meV per atom above another structure of this formula, one from OQMD in space group P6_3/mmc.", "DFT often gives a metal weak moments that the real one lacks, so this one's may not be real."]}, "run_times": {"this_property": ["r²SCAN single point with band energies, 17 runs (12 atoms, 288 k-points, spin-polarised): from 78 s (bands at 320 k-points) to 4.4 min (bands at 780 k-points) on 16 vCPUs (Intel Xeon), summing to 40 min.", "BoltzTraP2, band interpolation and Boltzmann transport, 4 runs (12 atoms, 16 bands): from 3 s (122 irreducible k-points) to 24 s (2,341 irreducible k-points) on 4 vCPUs (AMD EPYC), summing to 37 s.", "BoltzTraP2, band interpolation and Boltzmann transport (12 atoms, 16 bands, 6,734 irreducible k-points): 90 s on 32 vCPUs (AMD EPYC).", "Together these used 11 vCPU-hours."]}}